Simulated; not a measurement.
{"formula": "SrMgSi", "space_group": "Pnma", "property": "point defect", "of": {"defect": "V on Mg's site"}, "method": {"name": "HSE06 supercell at one k-point, with the atoms held where r²SCAN left them after a search in PBEsol, and corrected for its size", "program": "VASP 6.6.1, with our DFT code for the band gap and the permittivities, and pydefect 0.10.1 for the correction", "known_error": "Twelve levels of V to Ni in five semiconductors, none an oxide or halide, lay 0.2 eV too near the valence band on average and up to 0.75."}, "notes": ["Charges from +3 to −3 were calculated, in a supercell of 48 atoms whose images lie 11.5 Å apart. There, at one mean-value k-point, away from Γ, VASP relaxed 39 defect structures with PBEsol, and then, with r²SCAN, the best at each charge that the defect held. A relaxation stops, often at its first step in the second functional, once it is predicted to gain under 4 meV more in the first or 8 meV in the second, and that gain is counted. One that runs out of steps may have up to 50 meV left. The size correction (after Kumagai and Oba) uses a static permittivity of 24 to 30 by axis, from our DFT code's perturbation theory with r²SCAN. That functional gives this crystal a direct gap of only 0.27 eV, so the permittivity is a rough one, from a coarse k-mesh that avoids the points of high symmetry.", "Where V has a partly filled d or f shell, its levels are less sure, since its structures and spins come from semilocal functionals, and a hybrid too can misplace such a shell.", "Only the nearest neighbours are listed, so longer bonds may be left out.", "The remaining notes are on the crystal's structure and ground state.", "A real form can lie above another if it is made at high pressure or temperature. DFT can also misrank two forms, as r²SCAN puts rutile above anatase, and hcp Co above bcc."], "caution": "The crystal's structure or ground state is in some doubt; see the notes after the results.", "values": {"host_band_gap_eV": 0.35, "stable_charges": [0], "transition_levels": []}, "structure": {"cell": {"a": 7.82, "b": 4.597, "c": 8.476}, "sites": [["Sr", "4c", 0.0139, 0.25, 0.1843], ["Mg", "4c", 0.1427, 0.25, 0.5646], ["Si", "4c", 0.2824, 0.25, 0.8923]], "relaxed_in": "r²SCAN", "starting_structure": "a calculated one from the Materials Project"}, "ground_state": {"method": "r²SCAN", "program": "our DFT code", "energy_above_hull_meV_per_atom": 12, "magnetic_order": "none"}, "notes_on_the_results": {"notes": ["VASP then ran HSE06 on six of the defect's structures and on the perfect cell, with the atoms held. Those are the states that were stable in r²SCAN or might become so, with any other spin that lay lowest in PBEsol but that neither of the two could hold, and the hybrid hasn't tested any other charge. The valence-band top is the perfect cell's highest level, moved by r²SCAN's step from its k-point to the true top, and the gap of 0.4 eV is HSE06's by our DFT code.", "The defect is neutral at every Fermi level, with no level found in the gap. No positive state was found to be stable in the gap (though the crossing (+1/0) lies only 0.04 eV inside the valence band). No negative state was found to be stable in the gap (though the crossing (0/−1) lies only 0.09 eV inside the conduction band).", "Counting from the valence-band top, the study from r²SCAN's energies, in the same gap, has (+1/0) at 0.08 eV.", "At a charge of 0, with three unpaired electrons and 90% of the atoms' spin on one V, it has 4 Si at 2.65 to 3.03 Å, 2 Mg at 3.27 to 3.30 Å and 3 Sr at 3.35 Å, where Mg had 4 Si at 2.79 to 2.98 Å, 3 Sr at 3.37 Å and 2 Mg at 3.39 Å.", "In HSE06 some of the charge is in a band at a charge of −3, so that state is left out.", "The remaining notes are on the crystal's structure and ground state.", "The crystal lies 12 meV per atom above another structure of this formula, one built by analogy with a form of BaMgSi, in space group P4/nmm.", "In r²SCAN, a gap as narrow as this crystal's is often half the real one, or less."]}, "run_times": {"this_property": ["Our DFT code, r²SCAN single point (12 atoms, 45 k-points): 5 s on 4 vCPUs (AMD EPYC).", "Our DFT code, HSE06 single point with band energies, 2 runs (12 atoms, 54 k-points, bands at 4 k-points): 80 to 91 s each on 16 vCPUs (Intel Xeon).", "Our DFT code, r²SCAN single point with band energies (12 atoms, 72 k-points, bands at 4 k-points): 7 s on 4 vCPUs (AMD EPYC).", "Our DFT code, r²SCAN DFPT permittivity and Born charges with their ground state (12 atoms, 45 k-points): 98 s on 16 vCPUs (Intel Xeon).", "Our DFT code, r²SCAN DFPT Γ-point phonons with their ground state (12 atoms, 45 k-points): 7.0 min on 16 vCPUs (Intel Xeon).", "pydefect, finite-size charge corrections, 47 runs: 1 to 4 s each on 4 vCPUs, summing to 99 s.", "Its runs, timed or not, include those on the perfect crystal, and the semilocal search for the defect's structures."]}}